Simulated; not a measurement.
{"title": "H* + H* → H₂(g), at neighbouring atoms of two dimers in one row (Si–H and Ge–H) on H-covered Si(001)-2×1", "sort": "recombinative desorption", "process": "epitaxy on Si from the vapour, or its doping, pretreatment or contamination", "equation": "H* + H* → H₂(g)", "surface": "H-covered Si(001)-2×1: rows of dimers, eight to a cell. Each dangling bond bears H. The site is neighbouring atoms of two dimers in one row (Si and Ge), which each bear H. In the equation, * marks a group on the surface.", "series": [{"series": "recombinative desorption, as the site's atoms change (reaction: H* + H* → H₂(g); crystal: Si; face: (001)-2×1; cover of the other sites: H; site: neighbouring atoms of two dimers in one row)", "what_changes": "the site's atoms", "here": "at neighbouring atoms of two dimers in one row (Si–H and Ge–H)"}, {"series": "recombinative desorption, as the site changes (reaction: H* + H* → H₂(g); crystal: Si; face: (001)-2×1; cover of the other sites: H; site's atoms: Si and Ge)", "what_changes": "the site", "here": "at neighbouring atoms of two dimers in one row (Si–H and Ge–H)"}, {"series": "recombinative desorption, as the cover of the other sites changes (reaction: H* + H* → H₂(g); crystal: Si; face: (001)-2×1; at neighbouring atoms of two dimers in one row (Si–H and Ge–H))", "what_changes": "the cover of the other sites", "here": "H"}, {"series": "recombinative desorption, as the reaction changes (crystal: Si; face: (001)-2×1; cover of the other sites: H; site: neighbouring atoms of two dimers in one row; site's atoms: Si and Ge)", "what_changes": "the reaction", "here": "H* + H* → H₂(g), at neighbouring atoms of two dimers in one row (Si–H and Ge–H)"}, {"series": "recombinative desorption, as the crystal changes (reaction: H* + H* → H₂(g); face: (001)-2×1; cover of the other sites: H; strain: that of growth on Si; at neighbouring atoms of two dimers in one row (Si–H and Ge–H))", "what_changes": "the crystal", "here": "Si"}], "method": {"slab": "The slab has 7 atomic layers, and was built at the bulk's r²SCAN+rVV10 lattice constants. Its lowest two layers are held, as is the underside's ending of H. The top's reconstruction and cover were chosen, and weren't tested against others. For this record DFT relaxed all but the 64 held atoms of the slab's 160 (GeSi₁₁₁H₄₈), in a periodic cell of 15.37 by 15.37 Å at 90° (2.36 nm²) that is 22.5 Å high.", "dft": "Plane-wave PAW DFT in our DFT code, with a cutoff of 510 eV (around which the plane waves fade out), the single k-point (0.25, 0.25), Gaussian smearing of 0.02 eV and a dipole correction. Each gas is one molecule in a box, at the same cutoff. Structures were converged on r²SCAN+rVV10's own forces, to 0.03 eV/Å unless a doubt says otherwise, by our optimiser, in which a learned potential only chooses the next point. Each energy is then a single point with a search for lower electronic states, magnetic ones included. The values in HSE06-D3(BJ), rev-vdW-DF2 and RPBE are such single points on r²SCAN+rVV10's structures, and not those methods' own minima or saddles. RPBE has no dispersion term, so can put a state that dispersion binds, as it does a large adsorbed molecule, far too high. The values on a finer k-mesh are single points on the same structures. VASP 6.6.1 repeated r²SCAN+rVV10's single points, with its own PAW datasets and a cutoff of 600 eV.", "search": "Paths were searched with the potential PET-MAD (PET-MAD-S 1.6, learned from r²SCAN without spin), with D3(BJ) added. From 1 choice of reacting atoms it relaxed 95 poses with the bonds half made, tried to climb from 1 of them to saddles, and drove the bonds from 10 other starts, and found 11 paths, repeats included. One of the lowest paths was then tried in DFT. Each saddle has a negative curvature in DFT, and was followed down on both sides. A lower path, or another reaction altogether, may exist.", "zero_point_terms": "They are harmonic, from the vibrations of 11 atoms at and around the reacting bonds, with all the others held. Each is for r²SCAN+rVV10's own states, and needn't suit a method whose value is between others."}, "known_errors": ["This sort of step missed our check against measurements. Against 6 measured barriers to the desorption of H₂ from Si, Ge and diamond, and of HCl and HBr from Ge, with zero-point terms added and the lowest of our mechanisms for each, r²SCAN+rVV10 was off by 0.33 eV on average (15% of their mean size), and too high in 4. On the same structures the error was 0.34 eV (15%) in HSE06-D3(BJ), 0.43 eV (19%) in rev-vdW-DF2, 0.49 eV (21%) in RPBE. Of 8 differences over 0.3 eV between those cases, r²SCAN+rVV10 had the right sign in 8, and was off by 0.63 eV (39%) on average. Most of the references rest on desorption peaks with an assumed prefactor, and are uncertain by about 15%. The largest misses, on diamond, are each for one mechanism. ", "In 94 random steps of this kind, a second search with two to four times the tries found a path more than 0.1 eV lower, or one with no barrier, in 6, where barriers averaged 1.0 eV. Six slower ones hadn't ended, and neither search can find a mechanism that wasn't among its routes.", "On our structures, mostly of non-metals, VASP's single points repeated 133 of r²SCAN+rVV10's barriers to 0.008 eV on average (1% of their mean size), and 159 reaction energies to 0.012 eV (1%). A finer k-mesh moved such values by under 0.01 eV on average (under 1%), and by 0.17 eV at most.", "Energies are electronic ones, extrapolated to no smearing, with no zero-point, thermal or entropy terms and no spin–orbit coupling. They hold for this slab and coverage, and the slab's size wasn't varied for this case."], "reacting_bonds": {"site_and_mechanism": "the two groups join and leave", "bonds_to_form": ["H159–H160"], "bonds_to_break": ["Si11–H159", "Ge15–H160"]}, "outcome": "One saddle was found on the path.", "values": [{"quantity": "barrier", "definition": "The energy of the saddle less that of the surface before the step.", "eV": {"r²SCAN+rVV10": 2.01, "HSE06-D3(BJ)": 2.02, "rev-vdW-DF2": 1.72, "RPBE": 1.76, "r²SCAN+rVV10 on a finer k-mesh": 2.01, "r²SCAN+rVV10 in VASP": 2.02}, "agreement": "The slab's 3 methods with dispersion span 0.30 eV, or 15% of r²SCAN+rVV10's value.", "zero_point_term_to_add_eV": {"r²SCAN+rVV10": -0.09}}, {"quantity": "reverse barrier", "definition": "The energy of the saddle less that of the path's end.", "eV": {"r²SCAN+rVV10": 0.04, "HSE06-D3(BJ)": 0.05, "rev-vdW-DF2": -0.07, "RPBE": 0.0, "r²SCAN+rVV10 on a finer k-mesh": 0.05, "r²SCAN+rVV10 in VASP": 0.05}, "agreement": "The slab's 3 methods with dispersion disagree on the sign, and span 0.12 eV.", "zero_point_term_to_add_eV": {"r²SCAN+rVV10": 0.02}}, {"quantity": "largest rise", "definition": "Each method's own largest rise from one state to a later one, between the reactants and the products, among the states that it calculated. In r²SCAN+rVV10 it's from the surface before the step to the products apart.", "eV": {"r²SCAN+rVV10": 2.01, "HSE06-D3(BJ)": 2.05, "rev-vdW-DF2": 1.89, "RPBE": 1.76, "r²SCAN+rVV10 on a finer k-mesh": 2.01, "r²SCAN+rVV10 in VASP": 2.02}, "agreement": "The slab's 3 methods with dispersion span 0.16 eV, or 8% of r²SCAN+rVV10's value.", "zero_point_term_to_add_eV": {"r²SCAN+rVV10": -0.15}}, {"quantity": "reaction energy", "definition": "The energy of the products apart less that of the surface before the step. It's negative where the step releases energy. The surface after is the lowest of 3 relaxed forms.", "eV": {"r²SCAN+rVV10": 2.01, "HSE06-D3(BJ)": 2.05, "rev-vdW-DF2": 1.89, "RPBE": 1.74, "r²SCAN+rVV10 on a finer k-mesh": 2.01, "r²SCAN+rVV10 in VASP": 2.02}, "agreement": "The slab's 3 methods with dispersion agree on the sign, and span 0.16 eV, or 8% of r²SCAN+rVV10's value. RPBE, without dispersion, has the same sign as r²SCAN+rVV10.", "zero_point_term_to_add_eV": {"r²SCAN+rVV10": -0.15}}, {"quantity": "reaction energy before anything leaves", "definition": "The energy of the path's end less that of the surface before the step.", "eV": {"r²SCAN+rVV10": 1.97, "HSE06-D3(BJ)": 1.97, "rev-vdW-DF2": 1.78, "RPBE": 1.76, "r²SCAN+rVV10 on a finer k-mesh": 1.97, "r²SCAN+rVV10 in VASP": 1.97}, "agreement": "The slab's 3 methods with dispersion agree on the sign, and span 0.19 eV, or 10% of r²SCAN+rVV10's value. RPBE, without dispersion, has the same sign as r²SCAN+rVV10.", "zero_point_term_to_add_eV": {"r²SCAN+rVV10": -0.1}}, {"quantity": "desorption energy of what leaves", "definition": "The energy of the products apart less that of the path's end. It includes the surface's relaxation afterwards, and no barrier to it was searched for.", "eV": {"r²SCAN+rVV10": 0.05, "HSE06-D3(BJ)": 0.08, "rev-vdW-DF2": 0.1, "RPBE": -0.02, "r²SCAN+rVV10 on a finer k-mesh": 0.05, "r²SCAN+rVV10 in VASP": 0.05}, "agreement": "The slab's 3 methods with dispersion agree on the sign, and span 0.05 eV.", "zero_point_term_to_add_eV": {"r²SCAN+rVV10": -0.04}}], "rate_constants": {"about": "log₁₀ of rates in s⁻¹ over one saddle at one site, by harmonic transition-state theory. Each takes its method's energies, and r²SCAN+rVV10's quantum vibrations of the atoms that the zero-point terms cover, with those under 50 cm⁻¹ raised to that. The spread is that of the methods with dispersion. It isn't the whole error, since tunnelling, other paths, anharmonic motion and the other atoms' entropy are left out. None is given where a barrier is too low for the theory, or from a molecule that the method binds by under 3kT. They haven't been checked against measurements, and aren't rates of growth or etching.", "tables": [{"of": "From the surface before the step over the saddle.", "rates": [{"celsius": 400, "log10_per_second": {"r²SCAN+rVV10": -0.7, "HSE06-D3(BJ)": -0.7, "rev-vdW-DF2": 1.5, "RPBE": 1.2}, "spread_in_decades": 2.2}, {"celsius": 600, "log10_per_second": {"r²SCAN+rVV10": 2.8, "HSE06-D3(BJ)": 2.7, "rev-vdW-DF2": 4.5, "RPBE": 4.2}, "spread_in_decades": 1.8}, {"celsius": 800, "log10_per_second": {"r²SCAN+rVV10": 4.9, "HSE06-D3(BJ)": 4.9, "rev-vdW-DF2": 6.3, "RPBE": 6.1}, "spread_in_decades": 1.4}, {"celsius": 1000, "log10_per_second": {"r²SCAN+rVV10": 6.4, "HSE06-D3(BJ)": 6.4, "rev-vdW-DF2": 7.6, "RPBE": 7.4}, "spread_in_decades": 1.2}]}]}, "states": {"about": "All of these are r²SCAN+rVV10's, unless a key names another method. An atom's number is its place in the cell, and a bonded neighbour is any atom within about 1.3 times the sum of the covalent radii, which at a saddle can be a mere contact. Energies count from the surface before the step, with any arriving gas far away. An imaginary wavenumber is from DFT's curvature along a direction that the optimiser's model gave, so its size is a lower limit. Stiff vibrations are the harmonic ones above 1300 cm⁻¹, of the atoms around the reacting bonds alone. Bader's charges are left out where their basins were doubtful, and on a slab with covalent bonds between like atoms, where their signs can mislead. Löwdin's are on another scale, and are too positive by the electrons that their orbitals miss, as their mean shows. Atoms' moments are Hirshfeld's. A slab's gap and edges are those of the whole thin slab at its k-points, surface states and underside included, so they aren't the material's own. Those points omit Γ, so they can overstate even the slab's gap, and serve only to compare states. Where a molecule has no bound empty level, its LUMO is a state of its box. The dipole is the whole cell's, and is positive where its positive end is on top.", "in_order": [{"state": "the surface before the step", "is": "a minimum", "energy_eV": 0.0, "lengths_Å": {"H159–H160": 3.85, "Si11–H159": 1.49, "Ge15–H160": 1.54}, "stiff_vibrations_per_cm": [2064, 2154, 2159, 2162], "bonded_neighbours_Å": {"Si11": "H159 1.49, Si27 2.35, Si23 2.35, Si12 2.41", "Ge15": "H160 1.54, Si31 2.39, Si27 2.39, Si16 2.45", "H159": "Si11 1.49", "H160": "Ge15 1.54"}, "loewdin_charges_e": {"Si11": 0.15, "Ge15": 0.03, "H159": -0.04, "H160": -0.01, "mean of all atoms": 0.04}, "gap_eV": {"r²SCAN+rVV10": 1.98, "HSE06-D3(BJ)": 2.44}, "band_edges_from_the_vacuum_eV": {"r²SCAN+rVV10": {"highest_filled": -5.37, "lowest_empty": -3.39}, "HSE06-D3(BJ)": {"highest_filled": -5.62, "lowest_empty": -3.18}}, "dipole_e_Å": 0.21}, {"state": "the path's start", "is": "a minimum", "energy_eV": 0.0, "lengths_Å": {"H159–H160": 3.85, "Si11–H159": 1.49, "Ge15–H160": 1.54}}, {"state": "the saddle", "is": "a saddle", "energy_eV": 2.01, "lengths_Å": {"H159–H160": 0.8, "Si11–H159": 2.27, "Ge15–H160": 2.33}, "angles_deg": {"Si11–H159–H160": 131, "Ge15–H160–H159": 129}, "imaginary_wavenumber_per_cm": 286, "stiff_vibrations_per_cm": [2156, 2159, 3231], "bonded_neighbours_Å": {"Si11": "Si27 2.31, Si23 2.35, Si12 2.40", "Ge15": "Si27 2.38, Si31 2.42, Si16 2.47", "H159": "H160 0.80", "H160": "H159 0.80"}, "loewdin_charges_e": {"Si11": 0.05, "Ge15": -0.08, "H159": 0.01, "H160": 0.03, "mean of all atoms": 0.04}, "moments_muB": {"cell": 0.0, "Si11": 0.22, "Ge15": -0.21}, "gap_eV": {"r²SCAN+rVV10": 1.11, "HSE06-D3(BJ)": 1.42}, "dipole_e_Å": 0.18}, {"state": "the path's end", "is": "a minimum", "energy_eV": 1.97, "lengths_Å": {"H159–H160": 0.75, "Si11–H159": 2.94, "Ge15–H160": 2.93}, "stiff_vibrations_per_cm": [2157, 2160, 4277], "bonded_neighbours_Å": {"Si11": "Si27 2.33, Si23 2.33, Si12 2.40", "Ge15": "Si27 2.39, Si31 2.39, Si16 2.46", "H159": "H160 0.75", "H160": "H159 0.75"}, "loewdin_charges_e": {"Si11": 0.02, "Ge15": -0.06, "H159": 0.03, "H160": 0.03, "mean of all atoms": 0.04}, "moments_muB": {"cell": 0.0, "Si11": 0.51, "Ge15": -0.47}, "gap_eV": {"r²SCAN+rVV10": 1.08, "HSE06-D3(BJ)": 1.43}, "dipole_e_Å": 0.19}, {"state": "the surface after the step", "is": "a minimum", "stiff_vibrations_per_cm": [2158, 2160], "bonded_neighbours_Å": {"Si11": "Si27 2.33, Si23 2.33, Si12 2.40", "Ge15": "Si27 2.39, Si31 2.39, Si16 2.46"}, "loewdin_charges_e": {"Si11": 0.03, "Ge15": -0.05, "mean of all atoms": 0.04}, "moments_muB": {"cell": 0.0, "Si11": 0.56, "Ge15": -0.52}, "gap_eV": {"r²SCAN+rVV10": 1.06, "HSE06-D3(BJ)": 1.41}, "band_edges_from_the_vacuum_eV": {"r²SCAN+rVV10": {"highest_filled": -5.12, "lowest_empty": -4.06}, "HSE06-D3(BJ)": {"highest_filled": -5.29, "lowest_empty": -3.88}}, "dipole_e_Å": 0.19}, {"state": "the leaving gas", "is": "a molecule of H₂", "lengths_Å": {"H159–H160": 0.74}, "stiff_vibrations_per_cm": [4429], "bonded_neighbours_Å": {"H159": "H160 0.74", "H160": "H159 0.74"}, "loewdin_charges_e": {"H159": 0.04, "H160": 0.04, "mean of all atoms": 0.04}, "homo_lumo_gap_eV": {"r²SCAN+rVV10": 10.91, "HSE06-D3(BJ)": 11.48}}]}, "structures": {"about": "Positions in Å of the reacting groups and the atoms that hold them, with the vacuum along +z. The slab is periodic in its plane, so two bonded atoms may be printed a cell apart. The minima and saddles are r²SCAN+rVV10's.", "the path's start": "Si11 8.40 7.68 14.99; Si12 10.81 7.68 14.99; Ge15 8.40 11.53 15.02; Si16 10.85 11.53 14.99; Si23 7.80 5.76 13.77; Si27 7.79 9.59 13.76; Si31 7.79 13.48 13.77; H159 7.87 7.68 16.38; H160 7.85 11.53 16.45", "the saddle": "Si11 8.43 7.72 14.88; Si12 10.83 7.70 14.97; Ge15 8.39 11.48 15.05; Si16 10.85 11.53 14.99; Si23 7.78 5.75 13.78; Si27 7.77 9.61 13.71; Si31 7.79 13.46 13.79; H159 8.12 9.09 16.67; H160 8.11 9.88 16.73", "the path's end": "Si11 8.43 7.66 14.91; Si12 10.82 7.68 14.98; Ge15 8.40 11.54 15.01; Si16 10.86 11.54 15.00; Si23 7.79 5.74 13.75; Si27 7.76 9.59 13.79; Si31 7.79 13.48 13.75; H159 8.23 9.19 17.41; H160 8.22 9.94 17.46"}, "run_times": ["relaxations with the learned potential PET-MAD and D3(BJ) (160 atoms): 38 s on 8 vCPUs (AMD EPYC).", "search for the step's paths with the learned potential PET-MAD and D3(BJ) (160 atoms): 653 s on 16 vCPUs (Intel Xeon).", "r²SCAN+rVV10 relaxation in our DFT code, with the learned potential PET-MAD choosing the steps, 5 runs (158 to 160 atoms): 42 to 231 s each on 16 vCPUs (AMD EPYC).", "r²SCAN+rVV10 single point in our DFT code, with a search for lower electronic states, 9 runs (158 to 160 atoms): 97 to 293 s each on 16 vCPUs (AMD EPYC).", "r²SCAN+rVV10 search for saddles and their ends in our DFT code, with the learned potential PET-MAD choosing the steps (160 atoms): 1,375 s on 16 vCPUs (AMD EPYC).", "r²SCAN+rVV10 relaxation of a molecule in our DFT code, with the learned potential PET-MAD choosing the steps (2 atoms): 12 s on 8 vCPUs (AMD EPYC).", "r²SCAN+rVV10 single point of a molecule in our DFT code, with a search for lower electronic states, 2 runs (2 atoms): 14 to 27 s each on 8 vCPUs (AMD EPYC, Intel Xeon).", "rev-vdW-DF2 single point of a molecule in our DFT code, with a search for lower electronic states (2 atoms): 14 s on 8 vCPUs (Intel Xeon).", "RPBE single point of a molecule in our DFT code, with a search for lower electronic states (2 atoms): 6 s on 8 vCPUs (AMD EPYC).", "HSE06-D3(BJ) single point of a molecule in our DFT code, with a search for lower electronic states (2 atoms): 10 s on 8 vCPUs (AMD EPYC).", "rev-vdW-DF2 single point in our DFT code, with a search for lower electronic states (160 atoms): 60 s on 16 vCPUs (AMD EPYC).", "RPBE single point in our DFT code, with a search for lower electronic states (160 atoms): 44 s on 16 vCPUs (AMD EPYC).", "HSE06-D3(BJ) single point in our DFT code, with a search for lower electronic states (160 atoms): 21 s on one H200.", "r²SCAN+rVV10 single point in our DFT code, with a search for lower electronic states (160 atoms): 280 s on 32 vCPUs (Intel Xeon).", "rev-vdW-DF2 single points on 3 structures in our DFT code, with a search for lower electronic states (160 atoms): 400 s on 16 vCPUs (AMD EPYC).", "RPBE single points on 3 structures in our DFT code, with a search for lower electronic states (160 atoms): 471 s on 16 vCPUs (AMD EPYC).", "HSE06-D3(BJ) single points on 3 structures in our DFT code, with a search for lower electronic states (160 atoms): 71 s on one H200.", "r²SCAN+rVV10 single points on 3 structures in our DFT code, with a search for lower electronic states (160 atoms): 1,724 s on 32 vCPUs (Intel Xeon).", "r²SCAN+rVV10 force constants by finite differences in our DFT code, 4 runs (158 to 160 atoms): 564 to 2,783 s each on 16 vCPUs (AMD EPYC).", "r²SCAN+rVV10 force constants by finite differences in our DFT code (2 atoms): 30 s on 8 vCPUs (Intel Xeon)."]}